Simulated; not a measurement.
{"formula": "Ge2SiS4", "space_group": "P2_1/c", "property": "point defect", "of": {"defect": "S vacancy", "site": ["S", "4e", 0.2487, 0.5411, 0.4064]}, "method": {"name": "HSE06 supercell at one k-point, with the atoms held where r²SCAN+rVV10 left them after a search in PBEsol, and corrected for its size", "program": "VASP 6.6.1, with our DFT code for the band gap and the permittivities, and pydefect 0.10.1 for the correction", "known_error": "Seven anion vacancies' levels were 0.5 eV from measured ones on average."}, "notes": ["Only the nearest neighbours are listed, so longer bonds may be left out.", "The remaining notes are on the crystal's structure and ground state.", "The gap in r²SCAN+rVV10 is typically 20 to 30% too narrow, by our tests."], "caution": "Some of these results are doubtful; see the notes after them.", "values": {"host_band_gap_eV": 3.04, "stable_charges": [2, 0], "further_charges_may_be_stable": true, "transition_levels": [{"charges": "+2/0", "above_valence_band_eV": 1.03, "below_conduction_band_eV": 2.01}]}, "structure": {"cell": {"a": 8.015, "b": 8.38, "c": 10.923, "beta": 117.37}, "sites": [["Ge", "4e", 0.0347, 0.1679, 0.2803], ["Ge", "4e", 0.4754, 0.747, 0.9026], ["Si", "4e", 0.1997, 0.7179, 0.5298], ["S", "4e", 0.0659, 0.1902, 0.6043], ["S", "4e", 0.1939, 0.6237, 0.7101], ["S", "4e", 0.2487, 0.5411, 0.4064], ["S", "4e", 0.4319, 0.6296, 0.0857]], "relaxed_in": "r²SCAN+rVV10", "starting_structure": "a guess, made by putting other elements into another crystal's structure, and relaxing or resizing it with learned potentials"}, "ground_state": {"method": "r²SCAN+rVV10", "program": "our DFT code", "energy_above_hull_meV_per_atom": 56, "magnetic_order": "none"}, "notes_on_the_results": {"notes": ["Charges from +2 to 0 were calculated, in a supercell of 56 atoms whose images lie 10.9 Å apart. There, at one mean-value k-point, away from Γ, VASP relaxed nine defect structures with PBEsol, and then, with r²SCAN+rVV10, the best at each charge that the defect held. A relaxation stops, often at its first step in the second functional, once it is predicted to gain under 4 meV more in the first or 8 meV in the second, and that gain is counted. One that runs out of steps may have up to 50 meV left. The size correction (after Kumagai and Oba) uses a static permittivity of 11.1 to 12.5 by axis. Of three sites it is on the one that is lowest at a charge of +2, by 0.17 and 0.36 eV in PBEsol. Its other charges were started only there, and on another site its levels may differ. Of the four sites that S has, only three were calculated.", "VASP then ran HSE06 on three of the defect's structures and on the perfect cell, with the atoms held. Those are the states that were stable in r²SCAN or might become so, and the hybrid hasn't tested any other charge. The valence-band top is the perfect cell's highest level, moved by r²SCAN's step from its k-point to the true top, and the gap of 3.0 eV is HSE06's by our DFT code.", "As the Fermi level rises through the gap, the defect's charge seems to go from +2 to 0. (+2/0) lies 1.03 eV above the valence-band top and 2.01 eV below the conduction-band bottom. It takes more than one electron at once (negative U), and there the charge +1 lies 0.57 eV higher. No negative state was found to be stable in the gap.", "Counting from the valence-band top, the study from r²SCAN+rVV10's energies, in the same gap, has (+2/0) at 0.98 eV.", "At a charge of +2, one Ge atom nearby moves 1.1 Å away from the site, and then has 3 S at 2.43 to 2.64 Å, while 2 other Ge atoms move 0.7 to 0.9 Å. At a charge of 0, its nearest Si (at first 2.16 Å away) moves about 0.15 Å outwards, and its 2 nearest Ge (at first 2.49 to 2.56 Å away) move by 0.3 to 0.7 Å inwards.", "No run was made at a negative charge, since the search stops where PBEsol shows no level of the defect's own for more electrons, so such a state isn't ruled out.", "The study in r²SCAN has these doubts, which the hybrid hasn't tested. A separate search, for the crystal's doping limits, found this defect lower, with a formation energy at the valence-band top of 3.74 eV at a charge of −1, 5.16 eV at −2 and 7.18 eV at −3, though perhaps on another site. So a stable charge or a level may be missing or wrong here.", "HSE06 often makes so wide a gap too narrow, by a few tenths of an eV or, in the widest, by over 2 eV, so levels may lie further from one edge or both than is given, and one just inside the true gap may be missed."]}, "run_times": {"this_property": ["Our DFT code, r²SCAN single point (28 atoms, 16 k-points): 12 s on 4 vCPUs (AMD EPYC).", "Our DFT code, r²SCAN single point (28 atoms, 60 k-points): 12 s on 16 vCPUs (AMD EPYC).", "Our DFT code, r²SCAN single point with band energies, 3 runs (28 atoms, 16 k-points): from 14 s (bands at 34 k-points) to 20 s (bands at 50 k-points) on 16 vCPUs (AMD EPYC), summing to 51 s.", "Our DFT code, HSE06 single point with band energies (28 atoms, 20 k-points, bands at 3 k-points): 3.9 min on 32 vCPUs (AMD EPYC).", "Our DFT code, r²SCAN single point with band energies (28 atoms, 30 k-points, bands at 4 k-points): 8 s on 16 vCPUs (AMD EPYC).", "Our DFT code, r²SCAN DFPT Γ-point phonons, permittivity and Born charges with their ground state (28 atoms, 24 k-points, further k-points of its own for the field's response): 1.9 min on 16 vCPUs (AMD EPYC).", "pydefect, finite-size charge corrections, 10 runs: 2 s each on 4 vCPUs, summing to 20 s.", "Its runs, timed or not, include those on the perfect crystal, and the semilocal search for the defect's structures."]}}